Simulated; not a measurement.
{"formula": "Ni7Rh2Pd", "space_group": "P-1", "property": "plasma frequency and Fermi velocity", "method": {"name": "r²SCAN", "program": "The DFT code and BoltzTraP2 26.3.1", "known_error": "In our tests on 28 metals, its plasma frequencies missed the measured ones by 13% in the median and were mostly too high, most of all in the magnets Fe and FeSn, at 1.7 and 2.6 times the measured."}, "notes": ["BoltzTraP2 interpolated the bands from 16608 irreducible k-points. The sums over the Fermi surface are at 300 K, without spin–orbit coupling. The plasma frequency is Drude's, unscreened. All electrons are taken to have one mean free path λ, which isn't calculated. Correlations that make electrons heavier are left out.", "These are the figures of the magnetic order that is given, and can change much with that order.", "The remaining notes are on the crystal's structure and ground state.", "r²SCAN can give a metal moments that are too large, or that the real one lacks, and can choose the wrong order."], "caution": "The crystal's structure or ground state is in some doubt; see the notes after the results.", "values": {"plasma_frequency_eV": 4.68, "rms_fermi_velocity_1e5_m_per_s": 3.18, "resistivity_times_mean_free_path_1e-16_ohm_m2": 8.76, "lowest_plasma_frequency_eV": 4.61, "highest_plasma_frequency_eV": 4.8, "resistivity_times_mean_free_path_along_best_axis_1e-16_ohm_m2": 7.91, "resistivity_times_mean_free_path_along_worst_axis_1e-16_ohm_m2": 9.51, "spin_polarisation_of_current_percent": 13}, "structure": {"cell": {"a": 4.401, "b": 4.458, "c": 6.748, "alpha": 102.91, "beta": 108.48, "gamma": 99.55}, "sites": [["Ni", "1a", 0, 0, 0], ["Ni", "2i", 0.1986, 0.5919, 0.1916], ["Ni", "2i", 0.396, 0.1901, 0.3934], ["Ni", "2i", 0.4011, 0.7036, 0.9031], ["Rh", "2i", 0.2133, 0.1086, 0.7123], ["Pd", "1g", 0, 0.5, 0.5]], "relaxed_in": "r²SCAN", "starting_structure": "a calculated one from the Alexandria database"}, "ground_state": {"method": "r²SCAN", "program": "dft", "energy_above_hull_meV_per_atom": 35, "magnetic_order": "ferromagnetic"}, "notes_on_the_results": {"notes": ["The plasma frequency is 4.80 eV at 5° from [11−1], 4.64 at 22° from the normal to the bc plane and 4.61 at 23° from the normal to the ac plane, with a root mean square of 4.68.", "The resistivity times λ is 7.91 × 10⁻¹⁶ Ω m² at 9° from c, 9.01 at 9° from the normal to the ac plane and 9.51 at 14° from a, with a harmonic mean of 8.76.", "The mean plasma frequency is 3.52 eV for the majority spin and 3.09 eV for the minority spin, which add in squares. In these sums the two spins have 0.13 and 0.85 states per eV and atom, with root-mean-square velocities of 6.59 and 2.25 × 10⁵ m/s. With one relaxation time, the current's spin polarisation is 13%, in favour of the majority spin.", "The remaining notes are on the crystal's structure and ground state.", "The ground state leaves out spin–orbit coupling, which is strong on Rh, and can change or remove the moments, and with them the order and any gap."]}, "run_times": {"this_property": ["r²SCAN single point with band energies, 80 runs (10 atoms, 847 k-points, spin-polarised): from 53 s (bands at 378 k-points) to 2.2 min (bands at 320 k-points) on 16 vCPUs, summing to 1.7 h.", "BoltzTraP2, band interpolation and Boltzmann transport, 3 runs (10 atoms, 21 bands): from 19 s (338 irreducible k-points) to 49 s (2,594 irreducible k-points) on 4 vCPUs (AMD EPYC), summing to 87 s.", "BoltzTraP2, band interpolation and Boltzmann transport, 2 runs (10 atoms, 21 bands): 2.3 min (7,832 irreducible k-points) and 18 min (16,608 irreducible k-points) on 32 vCPUs.", "Together these used 38 vCPU-hours."]}}